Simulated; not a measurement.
{"formula": "BaSnS2", "space_group": "Pm", "property": "band gap under pressure", "method": {"name": "r²SCAN+rVV10, from cells of slightly less and more volume with the shape and atoms relaxed, at 0 K", "program": "dft", "known_error": "In our tests of r²SCAN on nine mostly stiff crystals without moments, the gap's dE/d ln V was on average 1.0 eV from the measured one and its dE/dP 7 meV per GPa, though a soft crystal's error per GPa can be many times that."}, "notes": ["The slopes leave out spin–orbit coupling, which can change them."], "caution": "Some of these results are doubtful; see the notes after them.", "values": {"gap_slope_with_pressure_meV_per_GPa": -10.2, "gap_slope_with_log_volume_eV": 0.42, "least_direct_gap_slope_with_log_volume_eV": 0.4, "hydrostatic_bulk_modulus_GPa": 41.8}, "structure": {"cell": {"a": 4.353, "b": 4.347, "c": 6.107, "beta": 105.54}, "sites": [["Ba", "1a", 0, 0, 0], ["Sn", "1b", 0.3706, 0.5, 0.4716], ["S", "1a", 0.7244, 0, 0.4508], ["S", "1b", 0.4631, 0.5, 0.8879]], "relaxed_in": "r²SCAN+rVV10", "starting_structure": "a calculated one from the Alexandria database"}, "ground_state": {"method": "r²SCAN+rVV10", "program": "dft", "energy_above_hull_meV_per_atom": 8, "band_gap_eV": 1.02, "band_gap_with_spin_orbit_eV": 0.97, "magnetic_order": "none"}, "notes_on_the_results": {"notes": ["With 2% less and more volume (steps of 0.02 in ln V), and the shape and atoms relaxed, the pressure changes by +0.87 and −0.80 GPa, which is a bulk modulus of 41.8 GPa. Each 1% of volume changes a by 0.47%, b by 0.19% and c by 0.26%, and the angles too.", "The r²SCAN+rVV10 gap changes by −8 meV when squeezed and by +9 meV when stretched, so dE/d ln V is 0.42 eV and dE/dP is −10.2 meV per GPa.", "The least direct gap changes by −8 meV when squeezed and by +8 meV when stretched, so its dE/d ln V is 0.40 eV and its dE/dP is −9.6 meV per GPa.", "A slope of under 1 eV in the volume is within the method's error, so even its sign is unsure.", "The remaining notes are on the crystal's structure and ground state.", "The crystal lies 8 meV per atom above another structure of this formula, a measured one (COD 2106986) in space group P2_1/c.", "At its size, the gap in r²SCAN+rVV10 is typically 20 to 40% too narrow, by our tests, and can be under half the real one."]}, "run_times": {"this_property": ["r²SCAN+rVV10 relaxation in a fixed cell, 7 runs (4 atoms, 336 k-points): from 6 s (4 steps) to 17 s (5 steps) on 16 vCPUs, summing to 77 s.", "r²SCAN+rVV10 single point with band energies, 3 runs (4 atoms, 90 k-points): from 11 s (bands at 95 k-points) to 11 s (bands at 79 k-points) on 4 vCPUs (Intel Xeon), summing to 33 s.", "Together these used 23 vCPU-minutes."]}}